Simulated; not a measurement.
{"formula": "Pd5Zn", "space_group": "R32", "property": "electric field gradients and quadrupole couplings", "method": {"name": "r²SCAN", "program": "our DFT code", "known_error": "In our tests on 74 crystals, 83 quadrupole couplings of various elements lay typically 10% from the measured ones, and within 25% four times in five, though small ones can be far off."}, "notes": ["The gradients are for atoms at rest. Vzz is the tensor's principal value of largest size. A coupling is the size of eQVzz/h, for the isotope's tabulated quadrupole moment Q (Stone, IAEA, INDC(NDS)-0833, 2021). A site's number counts its element's sites in the structure's order."], "caution": "Some of these results are doubtful; see the notes after them.", "values": {"sites": {"Pd1": {"Vzz_1e21_V_per_m2": -0.94, "asymmetry": 0.0, "isotope": "105Pd", "quadrupole_coupling_size_MHz": 15.0, "highest_NQR_line_MHz": 4.49}, "Pd2": {"Vzz_1e21_V_per_m2": -2.87, "asymmetry": 0.1, "isotope": "105Pd", "quadrupole_coupling_size_MHz": 45.8, "highest_NQR_line_MHz": 13.7}, "Zn": {"Vzz_1e21_V_per_m2": 0.31, "asymmetry": 0.0, "Vzz_axis": "along c", "isotope": "67Zn", "quadrupole_coupling_size_MHz": 0.918, "highest_NQR_line_MHz": 0.275}}}, "structure": {"cell": {"a": 4.74, "c": 13.605}, "sites": [["Pd", "6c", 0, 0, 0.1667], ["Pd", "9d", 0.3353, 0, 0], ["Zn", "3b", 0, 0, 0.5]], "relaxed_in": "r²SCAN", "starting_structure": "a calculated one from the Alexandria database"}, "ground_state": {"method": "r²SCAN", "program": "our DFT code", "energy_above_hull_meV_per_atom": 36, "magnetic_order": "none"}, "notes_on_the_results": {"notes": ["The gradient at Pd1 and Pd2 is what is left of large parts that cancel. In our repeats of gradients over 0.3 × 10²¹ V/m² that passed our other checks, our DFT code's and VASP's sizes differed by over a quarter at 3 of 36 sites of Pd and 12 of 55 of Pt.", "At Pd1 and Pd2, a coarser mesh of k-points may change the gradient by up to a quarter, or by 0.04 × 10²¹ V/m² where it is small.", "The remaining notes are on the crystal's structure and ground state.", "Another structure of this formula, one from OQMD in space group Cmmm, lies 32 meV per atom below the crystal."]}, "run_times": {"this_property": ["Our DFT code, r²SCAN single point with electric field gradients (6 atoms, 17×17×17 k-mesh): 31 s on 16 vCPUs (Intel Xeon).", "Our DFT code, r²SCAN single point with electric field gradients (6 atoms, 2,646 k-points): 41 s on 4 vCPUs (Intel Xeon).", "Together these used 11 vCPU-minutes."]}}